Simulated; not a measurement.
{"formula": "LaCuZnSi2", "space_group": "I-4m2", "property": "plasma frequency and Fermi velocity", "method": {"name": "r²SCAN", "program": "The DFT code and BoltzTraP2 26.3.1", "known_error": "In our tests on 28 metals, its plasma frequencies missed the measured ones by 13% in the median and were mostly too high, most of all in the magnets Fe and FeSn, at 1.7 and 2.6 times the measured."}, "notes": ["BoltzTraP2 interpolated the bands from 1391 irreducible k-points. The sums over the Fermi surface are at 300 K, without spin–orbit coupling. The plasma frequency is Drude's, unscreened. All electrons are taken to have one mean free path λ, which isn't calculated. Correlations that make electrons heavier are left out."], "values": {"plasma_frequency_eV": 3.66, "rms_fermi_velocity_1e5_m_per_s": 6.3, "resistivity_times_mean_free_path_1e-16_ohm_m2": 24.7, "lowest_plasma_frequency_eV": 3.12, "highest_plasma_frequency_eV": 3.9, "resistivity_times_mean_free_path_along_best_axis_1e-16_ohm_m2": 23.0, "resistivity_times_mean_free_path_along_worst_axis_1e-16_ohm_m2": 28.9}, "structure": {"cell": {"a": 4.207, "c": 9.998}, "sites": [["La", "2a", 0, 0, 0], ["Cu", "2c", 0, 0.5, 0.25], ["Zn", "2d", 0, 0.5, 0.75], ["Si", "4e", 0, 0, 0.3801]], "relaxed_in": "r²SCAN", "starting_structure": "a calculated one from the Alexandria database"}, "ground_state": {"method": "r²SCAN", "program": "dft", "energy_above_hull_meV_per_atom": 0, "magnetic_order": "none"}, "notes_on_the_results": {"notes": ["The plasma frequency is 3.90 eV in the ab plane and 3.12 along c, with a root mean square of 3.66. On their own k-mesh, these sums have 0.23 states per eV and atom at the Fermi level.", "The resistivity times λ is 23.0 × 10⁻¹⁶ Ω m² in the ab plane and 28.9 along c, with a harmonic mean of 24.7."]}, "run_times": {"this_property": ["r²SCAN single point with band energies, 5 runs (5 atoms, 512 k-points): from 12 s (bands at 89 k-points) to 38 s (bands at 320 k-points) on 4 vCPUs (AMD EPYC), summing to 2.1 min.", "r²SCAN single point with band energies, 2 runs (5 atoms, 512 k-points): 8 s (bands at 556 k-points) and 16 s (bands at 1,391 k-points) on 16 vCPUs (AMD EPYC).", "BoltzTraP2, band interpolation and Boltzmann transport, 4 runs (5 atoms, 3 bands): from 6 s (89 irreducible k-points) to 16 s (1,391 irreducible k-points) on 4 vCPUs (AMD EPYC), summing to 38 s.", "Together these used 17 vCPU-minutes."]}}